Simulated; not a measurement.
{"step": "Ta(CH3)3Cl2* → Ta(CH3)2Cl2* + CH3*", "covered_by": "Al*, 24 in the cell, or 17.2 a nm²", "face": "Al₃Ta(110)", "about": "Part of a network of reactions for the thermal atomic layer deposition of Al3Ta on itself. The slab was cut from the crystal at rev-vdW-DF2's lattice (a = 3.846, c = 8.550 Å), and is 8.1 Å thick, with its lowest 57% of atoms held and Al outermost. In rev-vdW-DF2 it had the lowest surface energy of 23 endings of 9 low-index faces that aren't polar, each in its smallest cell, at chemical potentials midway between those of the film's equilibria with its two neighbouring solids. In rev-vdW-DF2's tests of this slab with Cl, CO and an adatom, a finer k-mesh than the energies' moved an energy of adsorption by up to 0.01 eV (0.7%), a wider cell (where the site was the same) by 0.01 eV (0.6%), and more held layers by 0.04 eV (2.3%), where the percentages are of those energies' mean size.", "method": "Plane-wave PAW DFT in our DFT code. rev-vdW-DF2 made the structures and vibrations, from starts that learned potentials proposed, and r²SCAN+rVV10, optB88-vdW and RPBE are single points on those structures. optB88-vdW is close kin to rev-vdW-DF2, so their agreement shows little. RPBE has no dispersion, so it binds large fragments too weakly, to the slab and to each other. A star marks what is adsorbed. Energies are electronic, with no zero-point energy unless they say so. PET-MAD ran with D3 dispersion. The slab is Al66Ta18, with its lowest 48 atoms held, in a cell of 1.40 nm² by 30 Å, with a dipole correction. Its k-mesh is 2×2 shifted for structures and 3×3 for energies, which are extrapolated from a Gaussian smearing of 0.2 eV. Each energy had a search for lower electronic states. rev-vdW-DF2's also tested for a magnet, and the other methods have spin only where it found one. In a bond or a structure the slab's atoms are marked (s) and the layer's (l), and z is from the slab's highest atom under the layer alone. Atoms count as bonded within 1.22 times the sum of their covalent radii plus 0.1 Å, and hollows of different stacking aren't told apart. Wavenumbers are with the slab held still, so by the reduced mass the stretch of a bond to one of its atoms is too low, by up to about half where that atom is much the lighter. The layer is held still too, so the stretch of a heavy atom's bond to one of its light atoms can be several times too low. The layer serves as the surface. Its atoms stay near their places in the lowest arrangement found in which all touch the slab, and none of the slab's moves by over about 1.8 Å. Each energy is taken against that layer alone. Whatever the equation names is added to the whole layer. Whether such a layer would form, or last at a process's temperature, isn't tested here. Each reactant and product is at its lowest found, in a cell of its own with the whole layer. But Ta(CH3)3Cl2* was sought by landing the free molecule, so a lower form may lie behind a barrier. A path may pass through such a form, and the values still count from the given one.", "the_layer_alone_in_rev-vdW-DF2": {"copies_by_their_bonds": {"Al to 1 Al": 12, "Al to 5 Al": 6, "Al to 4 Al and 1 Ta": 6}, "contacts_of_bonding_length_between_copies": {"Al–Al": 72}}, "search": "The learned potential PET-MAD began 18 scans and 40 guesses with the bonds half made, and refined the lowest. DFT tried 2 of its lowest paths, and a lower one may exist. Moves between sites are taken to be faster than the step.", "known_errors": ["Against 15 barriers of small molecules on Ru, Rh, Ir and NiAl, derived from measurements (three are those of functionals that match molecular beams, one of them RPBE), the mean absolute error was 0.41 eV (46% of the mean size) in rev-vdW-DF2, 0.50 (55%) in r²SCAN+rVV10, 0.35 (39%) in optB88-vdW and 0.16 (18%) in RPBE. On average rev-vdW-DF2 put the 7 from the gas 0.56 eV (77%) too low, the 5 splittings on the surface 0.29 eV (31%) too low and the 3 recombinations 0.28 eV (22%) too high. In rev-vdW-DF2, 29 differences between them of over 0.2 eV (0.87 on average) were 58% off, and 86% had the right sign. So rev-vdW-DF2 missed our pass mark (0.2 eV and 25%, with differences under 50% off and 85% right in sign). RPBE met it. Trends between faces are barely tested. No measured case had a halogen, a precursor or a large ligand, or was on Mo or a silicide.", "In all 26 whole reactions that were checked against tabulated enthalpies (of metal halides, carbonyls and RuO₄), all four methods put the way from the gaseous precursor to the film too far uphill, by a mean 1.6 to 1.9 eV a molecule (47% to 57% of the mean size). Their spread doesn't show this error, and how it's shared among the steps is unknown.", "That check is of clean faces. Among spectators only two values were checked, water's binding among O on Ru and CO's barrier to burning among O on Rh (with 0.44 of a layer, against the measured 0.5), and the mean absolute error was 0.18 eV (20% of the mean size) in rev-vdW-DF2, 0.33 (37%) in r²SCAN+rVV10, 0.18 (21%) in optB88-vdW and 0.27 (30%) in RPBE. These are too few for a pass.", "A lower arrangement may exist. A fragment that is no step's reactant has seldom had such a start.", "Of 161 random states and tops on covered faces, a search twice as long from another seed found one lower by over 0.1 eV for 29 (18%), by 1.12 eV at most, and only a higher one for 25. It found one for 1 of the 2 that had none.", "In 14 random cases with no spin in the narrower cells, VASP's r²SCAN+rVV10 gave the saddles' heights over their two ends within 0.008 eV of this program's on average (1.0% of their mean size), and 0.04 eV at worst."], "outcome": "The top is a saddle that was converged on DFT's forces, with a negative curvature along its mode. DFT relaxations from its two sides gave the structures before and after it. Those could stop at 0.05 eV/Å, so either may be a shelf and no true minimum.", "top_above_the_reactants_eV": {"covered": {"rev-vdW-DF2": 0.67, "r²SCAN+rVV10": 0.77, "optB88-vdW": 0.68, "RPBE": 1.16, "range": "0.49 eV, 60% of their mean size (0.10 eV without RPBE)"}, "clean": {"rev-vdW-DF2": 0.34, "r²SCAN+rVV10": 0.39, "optB88-vdW": 0.38, "RPBE": 0.87}}, "top_above_the_free_molecule_eV": {"covered": {"rev-vdW-DF2": 0.18, "r²SCAN+rVV10": 0.29, "optB88-vdW": 0.07, "RPBE": 1.44, "range": "1.37 eV, 277% of their mean size (0.22 eV without RPBE)", "signs": "agree"}, "clean": {"rev-vdW-DF2": -0.23, "r²SCAN+rVV10": -0.17, "optB88-vdW": -0.28, "RPBE": 1.06}}, "rise_of_the_top_from_the_clean_face_eV": {"rev-vdW-DF2": 0.41, "r²SCAN+rVV10": 0.46, "optB88-vdW": 0.36, "RPBE": 0.37, "range": "0.10 eV, 25% of their mean size (0.10 eV without RPBE)", "signs": "agree"}, "rates": {"about": "By transition-state theory, at kT/h over the highest in free energy of the top and the two sides, with no tunnelling, diffusion or count of equivalent paths. Where two fragments meet, a constant is per site, and is to be multiplied by both coverages. The adsorbate's atoms vibrate harmonically on a rigid slab, with imaginary modes and those under 50 cm⁻¹ raised to that, which understates the entropy of what is loosely bound. They leave out the layer's own vibrations and the entropy of its arrangements. The products apart have no energy here, so no rise to them is counted.", "°C": [200, 300, 400], "forward": {"rev-vdW-DF2_zero_point_change_to_the_top_eV": -0.06, "rev-vdW-DF2_prefactor_over_the_top_at_300_°C_per_s": "6.6e+11", "log10_rate_constant_per_s": {"rev-vdW-DF2": [5.3, 6.4, 7.3], "r²SCAN+rVV10": [4.2, 5.6, 6.5], "optB88-vdW": [5.1, 6.3, 7.2], "RPBE": [0.0, 2.1, 3.6], "range": [5.3, 4.3, 3.7], "range_without_RPBE": [1.1, 0.8, 0.8]}}, "from_the_gas": {"about": "Of an ideal gas that is trapped at every collision, and then either leaves or takes this step, on 15 sites a nm².", "collisions_per_site_and_s_at_10_Pa": [4700.0, 4300.0, 3900.0], "log10_chance_per_collision": {"rev-vdW-DF2": [-7.2, -6.8, -6.5], "r²SCAN+rVV10": [-8.5, -7.8, -7.3], "optB88-vdW": [-6.1, -5.9, -5.7], "RPBE": [-20.6, -17.9, -15.9], "range": [14.5, 12.0, 10.2], "range_without_RPBE": [2.4, 1.9, 1.6]}}}, "in_rev-vdW-DF2": {"apart": {"Ta(CH3)3Cl2*": "no bond to the slab", "CH3*": "C to 1 Al"}, "along_the_path": {"before": {"eV_against_the_top_on_the_structures_mesh": -0.53, "parting_Ta1–C10_Å": 2.16, "bonded": "Ta to 1 Al; Cl to 1 Al"}, "top": {"eV_against_the_top_on_the_structures_mesh": 0.0, "parting_Ta1–C10_Å": 2.34, "bonded": "Ta to 1 Al; C to 1 Al; Cl to 1 Al"}, "after": {"eV_against_the_top_on_the_structures_mesh": -0.49, "parting_Ta1–C10_Å": 4.88, "bonded": "Ta to 2 Al; C to 1 Al; Cl to 1 Al"}}, "at_the_top": {"bonds_to_the_slab_Å": {"Ta1–Al(l)": [2.93], "C10–Al(l)": [2.19], "Cl14–Al(l)": [2.32]}, "own_bonds_Å": {"Ta1–C2": 2.16, "Ta1–C6": 2.13, "Ta1–C10": 2.34, "Ta1–Cl14": 2.66, "Ta1–Cl15": 2.3}, "bader_charge_e": -0.91, "bader_charges_e": {"Ta1": 1.92, "C2": -0.44, "C6": -0.48, "C10": -0.8, "Cl14": -0.79, "Cl15": -0.56}, "work_function_eV": {"the_layer_alone": 4.35, "with_it": 4.09}, "wavenumbers_cm-1": "338i 31 42 48 67 74 94 106 134 146 172 188 188 204 223 228 265 271 354 407 490 500 530 573 596 632 776 824 1142 1155 1226 1291 1335 1360 1366 1376 2784 2848 2909 2954 2981 3005 3005 3036 3097", "structure_Å": "Ta1 0.00 0.00 5.73; C2 -1.09 -0.35 7.56; H3 -1.99 -0.96 7.46; H4 -1.40 0.63 7.98; H5 -0.39 -0.82 8.28; C6 0.31 2.09 5.43; H7 -0.50 2.69 4.98; H8 1.28 2.42 5.03; H9 0.32 2.31 6.53; C10 -0.20 -2.18 4.89; H11 -0.09 -2.76 5.81; H12 -1.20 -1.86 4.56; H13 0.70 -1.79 4.39; Cl14 -2.56 0.52 5.19; Cl15 2.13 -0.38 6.50; Al(l) 0.01 0.37 2.83; Al(l) -0.08 -3.54 3.19; Al(l) -2.81 0.41 2.88"}}, "notes": ["Ta(CH3)3Cl2* is bound differently on the clean face (Cl to 1 Al), so the two faces' values are of unlike states.", "Ta(CH3)3Cl2* is taken as it lands from the gas, with no full bond from its Ta to the slab. A form with one may be much lower, and may be the one in which it lands on another face.", "On the clean face, the reactants are still whole on both sides of the saddle, so it only changes how they're bound. ", "In RPBE the reactant lies above the free molecule at this structure, so barriers and rates from that state mean little there."], "notes_on_the_results": {"doubts": ["CH3* moves an atom of the slab or the layer by 0.88 Å, so it doesn't simply lie on the face as that was cut."]}, "run_times": ["a search for a fragment's layers with the learned potential PET-MAD (114 atoms): 2,377 s on 16 vCPUs (AMD EPYC).", "anneals by molecular dynamics, and relaxations with a learned potential, and not DFT (108 atoms): 143 s on one shared H100.", "relaxations with a learned potential, and not DFT (108 atoms): 1 s on one shared H100.", "rev-vdW-DF2 relaxation of a slab in our DFT code, 2 runs (108 atoms): 69 to 134 s each on 16 vCPUs (AMD EPYC, Intel Xeon).", "rev-vdW-DF2 single point on a slab in our DFT code, with a search for lower electronic states, 3 runs (108 atoms): 59 to 404 s each on 16 vCPUs (AMD EPYC, Intel Xeon).", "a search for a fragment's poses with the learned potential PET-MAD (123 atoms): 991 s on 16 vCPUs (Intel Xeon).", "a search for a step's saddles with the learned potential PET-MAD (123 atoms): 2,665 s on 16 vCPUs (Intel Xeon).", "rev-vdW-DF2 search for a saddle and its ends in our DFT code, with the learned potential PET-MAD choosing the steps (123 atoms): 4,728 s on 16 vCPUs (Intel Xeon).", "r²SCAN+rVV10 single point on a slab in our DFT code, with a search for lower electronic states, 2 runs (108 to 123 atoms): 362 to 368 s each on 16 vCPUs (Intel Xeon).", "optB88-vdW single point on a slab in our DFT code, with a search for lower electronic states, 2 runs (108 to 123 atoms): 53 to 75 s each on 16 vCPUs (AMD EPYC).", "RPBE single point on a slab in our DFT code, with a search for lower electronic states, 2 runs (108 to 123 atoms): 61 to 225 s each on 16 vCPUs (Intel Xeon).", "rev-vdW-DF2 single point on a slab in our DFT code, with a search for lower electronic states (123 atoms): 549 s on 32 vCPUs (Intel Xeon).", "rev-vdW-DF2 force constants of an adsorbate by finite differences in our DFT code, 3 runs (123 atoms): 1,300 to 1,414 s each on 16 vCPUs (Intel Xeon)."]}